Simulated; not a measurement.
{"capacitor": "A film of wurtzite Zn₀.₆₇Mg₀.₃₃O (0001), 8 cation planes thick, at the polar bulk's lattice, between Si-ended CoSi₂(111) electrodes", "model": "It's a periodic stack at 0 K, which starts as one domain with abrupt, coherent interfaces, though the search may move their outermost anions. One slab of the electrode joins the film's top to the next image's bottom, which shorts the capacitor. The cell's area is 81.7 Å², each plane has 9 of the film's cations, and the electrodes are strained onto it. The alloy is one ordered arrangement, with the same composition in every layer, and its rarer cations in zigzag chains of neighbours across the film, so its gap can differ from a random alloy's. Unless a change is named, the film starts stoichiometric, in whole bilayers. Polarisation is counted from the flat, layered form's, so it points to the metal-polar face.", "method": "Plane-wave PAW DFT in VASP 6.6.1 at 520 eV, with 2 irreducible k-points, Gaussian smearing of 0.15 eV and no spin. For each face the learned potential PET-MAD proposed structures, from a basin-hopping search of the registry and the outermost atoms' places, at one orientation of the electrode. Where it found several low ones, they were ranked by three DFT steps each, in a film of 6 cation planes whose middle was held as in the bulk. The whole stack's atoms and its third cell vector were then relaxed in r²SCAN+rVV10, with PET-MAD proposing the steps. Every other method is a single point on that structure. A barrier is the distance from the Fermi level to the film's band edge, extrapolated to its outermost cations along the straight line of the electrostatic potential at its middle's atoms, whose slope is the field. In a polar (001) fluorite that line is fitted with a tail from each face, which falls to 31% a plane, so its field is the one that the middle would have without the faces' distortions. r²SCAN+rVV10's edges are those of a crystal that repeats the film's middle, on a Γ-centred mesh and without spin–orbit coupling. Each other method's edges are those, moved by its difference from r²SCAN+rVV10 in the bulk. r²SCAN+rVV10, PBEsol, LDA and RPBE, whose gaps are too small, are each self-consistent in the whole stack. The values with HSE06's edges keep r²SCAN+rVV10's potential and Fermi level in the stack. The polarisation is the Berry phase of the crystal that repeats the middle, and the displacement field adds the electrons' response to the film's field, by PBEsol's optical permittivity. A layer's offset is null where it lacks a fifth or more of the bulk's anions. A contact is a pair within 1.2 times the sum of its covalent radii, and isn't a bond where anions lie between two metals.", "known_errors": "These ideal interfaces miss our marks against measured ones, which are rough, oxidised and full of defects. Our 52 barriers with HSE06's edges are a mean of 0.6 eV (28%) off, counting three that we couldn't calculate as wholly wrong, and their changes between electrodes 0.47 eV (94%), with 71% of signs right. In GaN the Fermi level always came out too near the valence band, by up to 1.2 eV. In our own tests, HSE06 in the whole stack differed from its edges alone by a mean of 0.15 eV, and by up to 0.7 (25%). An electrode twice as thick moved two stacks' barriers by up to 0.07 eV (3%), and Quantum ESPRESSO matched VASP's PBEsol barriers to a mean of 0.01 eV (under 1%). The barriers' changes on switching also miss our mark. Eight are a mean of 0.7 eV (130%) from measured ones, which is worse than guessing no change. SrRuO₃'s screening length on BaTiO₃ is 2.1 and 3.4 times two measured ones. An electrode twice as thick moved two stacks' changes by 0.05 eV (14 and 10%). Faces of nearly the same energy can have very different barriers, and the search can miss a lower one. Between HfO₂, Hf₀.₅Zr₀.₅O₂ and ZrO₂ on one electrode, beyond the usual shift between those films, 30% of the barriers differed by over 0.25 eV (14% of their mean), and the worst by 2.5 eV, which can reverse the change on switching. So such a difference may come from the face that was found, and not from the film or electrode.", "numerical_checks": "The relaxation took 10 DFT points, and left a largest force of 0.024 eV/Å. A single point with spin ended with no moment over 0.05 µB. A finer k-mesh moves PBEsol's barriers by up to 0.051 eV (3.1% of its gap), and the voltage across the film from 0.312 to 0.313 V (by 0%).", "doubts": ["Some of these results are doubtful; see the notes after them."], "the_film's_bulk": {"lattice": "stress-free", "atoms_in_its_cell": 12, "that_cell's_r²SCAN+rVV10_edges_A": [5.607, 5.609, 5.167], "angles_deg": [90.0, 90.0, 120.0], "gaps_eV": {"r²SCAN+rVV10": 2.15, "PBEsol": 1.62, "LDA": 1.66, "RPBE": 1.83, "HSE06": 3.45}, "the_polar_phase's_r²SCAN+rVV10_polarisation_across_the_film_uC_per_cm2": 82.8, "its_PBEsol_optical_permittivity": 4.1}, "the_electrodes": {"crystal": "fluorite-type CoSi₂", "face": "Si-ended CoSi₂(111)", "r²SCAN+rVV10_bulk_a_b_c_A": [5.307, 5.307, 5.307], "principal_strains_to_fit_the_film_percent": [-2.1, -2.2], "atomic_planes": 9, "atoms_in_its_first_plane": {"Si": 7}}, "on_switching": {"about": "The downward state is the upward one inverted. Each polarity has its own lowest interfaces, so these include any change in their bonding or registry, which a real electrode may not follow. The effective screening length is ε₀ times the barrier's change over the displacement field's, and is negative where that bonding outweighs the imperfect screening.", "either_electrode": {"electron_barrier_with_the_polarisation_pointing_away_less_towards_it_eV": {"r²SCAN+rVV10": -0.43, "PBEsol": -0.31, "LDA": -0.28, "RPBE": -0.37, "the_methods_agree_in_sign": "yes", "PBEsol_on_a_finer_k-mesh": -0.31}, "r²SCAN+rVV10_effective_screening_length_A": -0.022}}, "polarised_upwards": {"outcome": "It stays polar, with 101% of the bulk's polarisation across its middle.", "between_the_outermost_cation_planes_A": 18.14, "barriers_at_the_bottom_and_top_eV": {"HSE06's edges on r²SCAN+rVV10's line-up": {"for_electrons": [0.12, 0.55], "for_holes": [3.32, 2.89]}, "r²SCAN+rVV10": {"for_electrons": [-0.27, 0.16], "for_holes": [2.4, 1.98]}, "PBEsol": {"for_electrons": [-0.5, -0.18], "for_holes": [2.11, 1.79]}, "LDA": {"for_electrons": [-0.49, -0.21], "for_holes": [2.14, 1.86]}, "RPBE": {"for_electrons": [-0.35, 0.02], "for_holes": [2.18, 1.81]}, "PBEsol_on_a_finer_k-mesh": {"for_electrons": [-0.45, -0.13], "for_holes": [2.06, 1.74]}}, "upward_field_in_the_film_MV_per_cm": {"r²SCAN+rVV10": 2.4, "PBEsol": 1.7, "LDA": 1.5, "RPBE": 2.0}, "r²SCAN+rVV10_in_the_middle": {"upward_polarisation_of_its_structure_at_no_field_uC_per_cm2": 83.9, "upward_displacement_field_uC_per_cm2": 84.7, "strain_across_the_film_percent": 0.2}, "r²SCAN+rVV10_cation_planes_from_the_bottom": {"height_A": [0.0, 2.57, 5.15, 7.74, 10.33, 12.92, 15.51, 18.14], "cations'_offset_above_their_layer's_anions_A": [0.67, 0.62, 0.62, 0.62, 0.62, 0.61, 0.61, 0.67], "that_offset_in_the_bulk_A": [0.61, 0.61, 0.61, 0.61, 0.61, 0.61, 0.61, 0.61], "states_at_the_Fermi_level_per_eV_and_cation": [0.024, 0.0016, 0.00026, 5.3e-05, 2.4e-05, 9.1e-05, 0.00071, 0.0067], "cations'_mean_Bader_charge_e": [1.29, 1.4, 1.41, 1.41, 1.41, 1.41, 1.4, 1.25]}, "r²SCAN+rVV10_interfaces": {"bottom": {"outermost_cations_to_the_electrode's_first_plane_A": 2.35, "that_plane's_buckling_A": 0.57, "outermost_non-metals'_heights_beyond_those_cations_A": {"O": [-0.17, 0.51, 0.54, 0.6, 0.7, 0.72, 0.78, 0.91, 1.5]}, "contacts_from_the_film_to_the_electrode": [{"pair": "O–Si", "per_nm2": 9.8, "shortest_and_mean_A": [1.68, 1.74]}, {"pair": "O–Co", "per_nm2": 1.2, "shortest_and_mean_A": [2.08, 2.08]}, {"pair": "Zn–Si", "per_nm2": 3.7, "shortest_and_mean_A": [2.7, 2.74]}, {"pair": "Mg–Si", "per_nm2": 2.4, "shortest_and_mean_A": [2.74, 2.86]}, {"pair": "Mg–Co", "per_nm2": 1.2, "shortest_and_mean_A": [3.12, 3.12]}], "this_face_has_reacted": "The electrode took 2 of the film's O in each cell, against 9 of its cations in a plane.", "Bader_charge_of_the_electrode's_nearer_half_e_per_nm2": 6.21, "outermost_non-metals'_mean_Bader_charges_e": {"O": -1.52}, "search": "PET-MAD relaxed 192 structures, and DFT tried 4. In J/m² over the chosen one they had 0.00, 0.06, 0.12, 0.12 in r²SCAN+rVV10, roughly, and 0.00, 0.05, 0.07, 0.09 on PET-MAD."}, "top": {"outermost_cations_to_the_electrode's_first_plane_A": 2.21, "that_plane's_buckling_A": 0.1, "outermost_non-metals'_heights_beyond_those_cations_A": {"O": [-0.73, -0.71, -0.7, -0.68, -0.67, -0.65, -0.64, -0.64, -0.62]}, "contacts_from_the_film_to_the_electrode": [{"pair": "Zn–Si", "per_nm2": 7.3, "shortest_and_mean_A": [2.49, 2.51]}, {"pair": "Mg–Si", "per_nm2": 1.2, "shortest_and_mean_A": [2.77, 2.77]}, {"pair": "Zn–Co", "per_nm2": 7.3, "shortest_and_mean_A": [2.77, 2.83]}, {"pair": "Mg–Co", "per_nm2": 1.2, "shortest_and_mean_A": [2.81, 2.81]}], "Bader_charge_of_the_electrode's_nearer_half_e_per_nm2": -2.05, "outermost_non-metals'_mean_Bader_charges_e": {"O": -1.4}, "search": "PET-MAD relaxed 192 structures, and DFT tried 4. In J/m² over the chosen one they had 0.07, 0.00, 0.00, 0.01 in r²SCAN+rVV10, roughly, and -0.03, 0.00, 0.00, 0.01 on PET-MAD."}}, "r²SCAN+rVV10_structure": {"formula": "Zn48O72Mg24Si42Co21", "cell_A": [[0.0, 9.716, 0.0], [-8.411, 4.858, 0.0], [0.66, 2.745, 30.364]], "only_these_atoms_are_printed": "those from 0.7 Å inside the outermost cations' planes to 3.7 Å outside", "atoms_x_y_z_A": "Co -6.86 6.13 -3.40; Co -7.66 9.87 -3.35; Co -2.11 2.39 -3.18; Co -0.11 8.80 -3.16; Co -4.95 12.51 -3.15; Co -3.94 8.68 -3.12; Co -2.88 6.11 -3.10; Si -6.26 8.20 -2.63; Si -1.33 4.52 -2.52; Si -7.04 11.94 -2.44; Si -0.49 1.14 -2.31; Si -3.71 10.82 -2.29; Si -1.89 7.94 -2.20; Si -5.47 4.79 -2.06; O -4.10 5.56 -1.50; O -6.52 8.25 -0.91; O -1.06 4.69 -0.78; O -6.87 11.45 -0.72; O -3.84 10.19 -0.70; O -0.62 1.41 -0.60; O -6.30 4.86 -0.54; O -1.40 7.96 -0.51; Mg -8.26 14.22 -0.11; Mg -5.69 9.87 -0.09; Zn -8.31 8.04 -0.06; Mg -2.93 4.89 -0.04; Zn -5.28 6.72 -0.02; Zn -0.29 6.37 0.01; Zn -5.50 12.79 0.03; Zn -3.31 8.12 0.13; Zn -2.48 1.68 0.15; O -3.63 3.16 0.17; O -2.74 8.14 17.47; O -5.63 9.68 17.47; O -2.88 1.68 17.50; O -5.72 6.57 17.50; O -0.03 9.63 17.50; O -5.53 3.31 17.52; Mg -0.94 4.89 17.66; Mg -3.75 9.72 18.09; Mg -6.57 4.89 18.13; Zn -6.75 8.11 18.22; Zn -3.82 6.67 18.22; Zn -3.66 3.46 18.23; Zn -1.06 1.48 18.24; Zn -0.82 7.96 18.24; Zn -6.36 11.34 18.26; Si -5.77 9.11 20.33; Si -2.14 8.44 20.33; Si -4.58 5.60 20.34; Si -8.14 6.31 20.36; Si -6.99 12.59 20.37; Si -3.40 2.16 20.37; Si -0.97 4.94 20.43; Co -4.15 7.72 20.76; Co -1.76 10.52 20.87; Co -5.41 11.18 20.90; Co -7.75 8.40 20.90; Co -0.57 7.05 20.91; Co -2.98 4.22 20.94; Co -6.56 4.91 20.95; Si -3.77 9.80 21.72; Si -6.13 7.00 21.73; Si -2.58 6.34 21.75; Si -1.36 2.85 21.80; Si -7.41 10.48 21.81; Si -0.17 9.13 21.82; Si -4.97 3.52 21.83"}}, "notes_on_the_results": {"doubts": ["In this stack, the bottom electrode's planes 1 and 2, counted from the film, rearranged, with atoms up to 0.5 Å (rms) from its crystal's sites.", "In this stack, the bottom face reacted in the search and isn't abrupt, as the electrode took 2 of the film's O in each cell, against 9 of its cations in a plane.", "In this stack, in r²SCAN+rVV10 a band edge at a face is within 0.3 eV of the Fermi level or past it, so carriers may spill into the film and screen it more than they would with the true gap."]}, "run_times": ["r²SCAN+rVV10 relaxation of the film's bulk crystal in VASP (12 atoms): 1,563 s on 32 vCPUs (AMD EPYC).", "r²SCAN+rVV10, PBEsol, LDA, RPBE, TASK band edges of the film's bulk crystal in VASP (12 atoms): 233 s on 32 vCPUs (AMD EPYC).", "HSE06 band edges of the film's bulk crystal in VASP (12 atoms): 1,247 s on 32 vCPUs (AMD EPYC).", "r²SCAN+rVV10 Berry phases and PBEsol optical permittivity of the film's bulk crystal in VASP (12 atoms): 594 s on 32 vCPUs (AMD EPYC).", "r²SCAN+rVV10 relaxation of an electrode's bulk crystal in VASP (12 atoms): 708 s on 16 vCPUs (AMD EPYC).", "search for an interface's structure with the learned potential PET-MAD, 2 runs (135 atoms): 597 to 694 s each on 32 vCPUs (AMD EPYC).", "first relaxation of a capacitor with the learned potential PET-MAD, 8 runs (171 to 207 atoms): 14 to 34 s each on 8 vCPUs (AMD EPYC, Intel Xeon).", "r²SCAN+rVV10 relaxation of a capacitor in VASP, with steps from PET-MAD, 8 runs (171 to 207 atoms): 3,456 to 10,089 s each on 32 vCPUs (AMD EPYC, Intel Xeon).", "r²SCAN+rVV10 single point of a capacitor in VASP, with Bader charges by critic2 (207 atoms): 2,251 s on 32 vCPUs (Intel Xeon).", "PBEsol, LDA, RPBE single points of a capacitor in VASP (207 atoms): 2,245 s on 32 vCPUs (AMD EPYC).", "PBEsol single point of a capacitor in VASP (207 atoms): 2,146 s on 32 vCPUs (Intel Xeon).", "r²SCAN+rVV10 single point of a capacitor with spin in VASP (207 atoms): 4,606 s on 32 vCPUs (Intel Xeon).", "r²SCAN+rVV10 band edges and Berry phase of a crystal that repeats the film's middle in VASP (12 atoms): 65 s on 32 vCPUs (Intel Xeon)."]}